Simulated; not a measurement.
{"step": "Si2Cl6* → 2 SiCl3*", "covered_by": "I*, 8 in the cell, or 5.2 a nm²", "face": "TaSi₂(10-12)", "about": "Part of a network of reactions for the thermal atomic layer deposition of TaSi2 on itself. The slab was cut from the crystal at rev-vdW-DF2's lattice (a = 4.800, c = 6.586 Å), and is 7.6 Å thick, with its lowest 52% of atoms held and Si outermost. In rev-vdW-DF2 it had the lowest surface energy of 24 endings of 6 low-index faces that aren't polar, each in its smallest cell, at chemical potentials midway between those of the film's equilibria with its two neighbouring solids. In rev-vdW-DF2's tests of this slab with Cl, CO and an adatom, a finer k-mesh than the energies' moved an energy of adsorption by up to 0.009 eV (0.6%), a wider cell (where the site was the same) by 0.01 eV (0.7%), and more held layers by 0.06 eV (3.8%), where the percentages are of those energies' mean size.", "method": "Plane-wave PAW DFT in our DFT code. rev-vdW-DF2 made the structures and vibrations, from starts that learned potentials proposed, and r²SCAN+rVV10, optB88-vdW and RPBE are single points on those structures. optB88-vdW is close kin to rev-vdW-DF2, so their agreement shows little. RPBE has no dispersion, so it binds large fragments too weakly, to the slab and to each other. A star marks what is adsorbed. Energies are electronic, with no zero-point energy unless they say so. PET-MAD ran with D3 dispersion. The slab is Ta27Si60, with its lowest 45 atoms held, in a cell of 1.53 nm² by 27.5 Å, with a dipole correction. Its k-mesh is 2×2 shifted for structures and 3×3 shifted for energies, which are extrapolated from a Gaussian smearing of 0.2 eV. Each energy had a search for lower electronic states. rev-vdW-DF2's also tested for a magnet, and the other methods have spin only where it found one. In a bond or a structure the slab's atoms are marked (s) and the layer's (l), and z is from the slab's highest atom under the layer alone. Atoms count as bonded within 1.22 times the sum of their covalent radii plus 0.1 Å, and hollows of different stacking aren't told apart. Wavenumbers are with the slab held still, so by the reduced mass the stretch of a bond to one of its atoms is too low, by up to about half where that atom is much the lighter. The layer is held still too, so the stretch of a heavy atom's bond to one of its light atoms can be several times too low. The layer's copies are spectators, and whatever the equation names is added to them. Every structure has that same count, which stay whole on the slab but are arranged anew, and its energy is taken against the layer alone, as its own search arranged it, which needn't be the lowest way. What is added can squeeze the spectators into the rest of a small cell, which can cost more than on a wide face at this coverage. Only a metal atom that is added, bare or in a complex, may bond to spectators, and not if one of its ligands is their like. Any other bond to one counts as another species, and so as another step. Whether such a layer would form, or last at a process's temperature, isn't tested here. Each reactant and product is at its lowest found, in a cell of its own with the whole layer. But Si2Cl6* was sought by landing the free molecule, so a lower form may lie behind a barrier. A path may pass through such a form, and the values still count from the given one.", "the_layer_alone_in_rev-vdW-DF2": {"copies_by_their_bonds": {"I to 1 Si and 1 Ta": 6, "I to 1 Si": 2}}, "search": "The learned potential PET-MAD began 36 scans and 80 guesses with the bonds half made, and refined the lowest. DFT tried 1 of its lowest paths, and a lower one may exist. Moves between sites, of the spectators too, are taken to be faster than the step.", "known_errors": ["Against 15 barriers of small molecules on Ru, Rh, Ir and NiAl, derived from measurements (three are those of functionals that match molecular beams, one of them RPBE), the mean absolute error was 0.41 eV (46% of the mean size) in rev-vdW-DF2, 0.50 (55%) in r²SCAN+rVV10, 0.35 (39%) in optB88-vdW and 0.16 (18%) in RPBE. On average rev-vdW-DF2 put the 7 from the gas 0.56 eV (77%) too low, the 5 splittings on the surface 0.29 eV (31%) too low and the 3 recombinations 0.28 eV (22%) too high. In rev-vdW-DF2, 29 differences between them of over 0.2 eV (0.87 on average) were 58% off, and 86% had the right sign. So rev-vdW-DF2 missed our pass mark (0.2 eV and 25%, with differences under 50% off and 85% right in sign). RPBE met it. Trends between faces are barely tested. No measured case had a halogen, a precursor or a large ligand, or was on Mo or a silicide.", "That check is of clean faces. Among spectators only two values were checked, water's binding among O on Ru and CO's barrier to burning among O on Rh (with 0.44 of a layer, against the measured 0.5), and the mean absolute error was 0.18 eV (20% of the mean size) in rev-vdW-DF2, 0.33 (37%) in r²SCAN+rVV10, 0.18 (21%) in optB88-vdW and 0.27 (30%) in RPBE. These are too few for a pass.", "A lower arrangement may exist. A fragment that is no step's reactant has seldom had such a start.", "Of 161 random states and tops on covered faces, a search twice as long from another seed found one lower by over 0.1 eV for 29 (18%), by 1.12 eV at most, and only a higher one for 25. It found one for 1 of the 2 that had none.", "In 14 random cases with no spin in the narrower cells, VASP's r²SCAN+rVV10 gave the saddles' heights over their two ends within 0.008 eV of this program's on average (1.0% of their mean size), and 0.04 eV at worst."], "outcome": "On the lowest proposed path DFT couldn't converge this step's saddle, so the barrier is only an estimate, which may be too high or too low. The top is no stationary point: DFT relaxed it with its reacting coordinates held where PET-MAD's path was highest, and with springs on any other bond within the adsorbate that was about to part. Its distances from the slab were held too, as a first relaxation slid away from that point or was otherwise unsound. ", "top_above_the_reactants_eV": {"clean": {"rev-vdW-DF2": 0.61, "r²SCAN+rVV10": 0.92, "optB88-vdW": 0.66, "RPBE": 1.25}}, "top_above_the_free_molecule_eV": {"clean": {"rev-vdW-DF2": 0.09, "r²SCAN+rVV10": 0.37, "optB88-vdW": -0.01, "RPBE": 1.67}}, "in_rev-vdW-DF2": {"apart": {"Si2Cl6*": "no bond to the slab"}, "at_the_top": {"bonds_to_the_slab_Å": {"Cl6–Si(s)": [2.31]}, "own_bonds_Å": {"Cl1–Si2": 2.08, "Si2–Cl3": 2.06, "Si2–Cl4": 2.08, "Si5–Cl6": 2.41, "Si5–Cl7": 2.13, "Si5–Cl8": 2.12}, "bader_charge_e": -0.74, "bader_charges_e": {"Cl1": -0.71, "Si2": 2.05, "Cl3": -0.7, "Cl4": -0.72, "Si5": 1.49, "Cl6": -0.69, "Cl7": -0.73, "Cl8": -0.73}, "work_function_eV": {"the_layer_alone": 4.65, "with_it": 5.33}, "moment_of_the_cell_μB": 0.99, "wavenumbers_cm-1": "32i 2 8 16 23 25 27 33 38 44 54 105 131 152 153 156 185 201 216 388 431 452 518 546", "to_the_nearest_spectators_Å": ["Cl4–I(l) 3.83", "Cl8–I(l) 3.91", "Cl1–I(l) 3.92"], "structure_Å": "Cl1 0.00 0.00 5.01; Si2 0.56 1.91 5.62; Cl3 0.82 1.94 7.66; Cl4 2.37 2.35 4.69; Si5 -2.11 5.00 4.43; Cl6 -2.06 4.82 2.03; Cl7 -2.04 7.11 4.73; Cl8 -4.15 4.58 4.84; Si(s) -2.72 5.41 -0.11; I(l) 1.71 4.19 1.40; I(l) -5.57 6.65 1.84; I(l) 2.25 -0.43 1.83"}}, "notes": ["The two faces' tops are bound in unlike ways, so their difference includes a change of path.", "In RPBE the reactant lies above the free molecule at this structure, so barriers and rates from that state mean little there."], "run_times": ["a search for a fragment's layers with the learned potential PET-MAD (103 atoms): 1,424 s on 16 vCPUs (AMD EPYC).", "anneals by molecular dynamics, and relaxations with a learned potential, and not DFT (95 atoms): 89 s on one shared H100.", "relaxations with a learned potential, and not DFT (95 atoms): 1 s on one shared H100.", "rev-vdW-DF2 relaxation of a slab in our DFT code, 5 runs (95 atoms): 103 to 420 s each on 16 vCPUs (AMD EPYC, Intel Xeon).", "rev-vdW-DF2 single point on a slab in our DFT code, with a search for lower electronic states, 4 runs (95 to 103 atoms): 38 to 980 s each on 16 vCPUs (AMD EPYC, Intel Xeon).", "a search for a fragment's poses with the learned potential PET-MAD (95 atoms): 950 s on 16 vCPUs (AMD EPYC).", "a search for a step's saddles with the learned potential PET-MAD, 2 runs (95 to 103 atoms): 3,440 to 3,819 s each on 16 vCPUs (AMD EPYC).", "a search for a fragment's poses among spectators with the learned potential PET-MAD (103 atoms): 416 s on 16 vCPUs (Intel Xeon).", "rev-vdW-DF2 search for a saddle and its ends in our DFT code, with the learned potential PET-MAD choosing the steps, 2 runs (103 atoms): 1,356 to 4,343 s each on 16 vCPUs (AMD EPYC, Intel Xeon).", "r²SCAN+rVV10 single point on a slab in our DFT code, with a search for lower electronic states (95 atoms): 271 s on 16 vCPUs (AMD EPYC).", "optB88-vdW single point on a slab in our DFT code, with a search for lower electronic states (95 atoms): 219 s on 16 vCPUs (Intel Xeon).", "RPBE single point on a slab in our DFT code, with a search for lower electronic states (95 atoms): 60 s on 16 vCPUs (AMD EPYC).", "rev-vdW-DF2 relaxation of a held top in our DFT code, with the learned potential PET-MAD choosing the steps, 2 runs (103 atoms): 138 to 380 s each on 16 vCPUs (AMD EPYC, Intel Xeon).", "r²SCAN+rVV10 single point on a slab in our DFT code, with a search for lower electronic states, 2 runs (103 atoms): 220 to 463 s each on 32 vCPUs (AMD EPYC, Intel Xeon).", "optB88-vdW single point on a slab in our DFT code, with a search for lower electronic states, 2 runs (103 atoms): 204 to 211 s each on 32 vCPUs (AMD EPYC, Intel Xeon).", "RPBE single point on a slab in our DFT code, with a search for lower electronic states, 2 runs (103 atoms): 146 to 230 s each on 32 vCPUs (AMD EPYC, Intel Xeon).", "rev-vdW-DF2 force constants of an adsorbate by finite differences in our DFT code, 4 runs (103 atoms): 524 to 3,107 s each on 16 vCPUs (AMD EPYC, Intel Xeon).", "rev-vdW-DF2 single point on a slab in our DFT code, with a search for lower electronic states (103 atoms): 860 s on 32 vCPUs (AMD EPYC)."]}